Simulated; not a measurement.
{"formula": "NaTlFe2Br8", "space_group": "C2/m", "property": "band gap and magnetic moments under pressure", "method": {"name": "r²SCAN+U+rVV10 (U = 2.5 eV on Fe), from cells of slightly less and more volume with the shape and atoms relaxed, at 0 K", "program": "dft", "known_error": "In our tests of r²SCAN on nine mostly stiff crystals without moments, the gap's dE/d ln V was on average 1.0 eV from the measured one and its dE/dP 7 meV per GPa, though a soft crystal's error per GPa can be many times that, and those tests say nothing of a magnet's slopes."}, "notes": ["The slopes leave out spin–orbit coupling, which can change them.", "The remaining notes are on the crystal's structure and ground state.", "In our tests on five chlorides and bromides, the gap in r²SCAN with a U was up to 1.5 eV too narrow.", "r²SCAN+U+rVV10 can choose the wrong magnetic order, or give one to a crystal that really has none."], "caution": "The crystal's structure or ground state is in some doubt; see the notes after the results.", "structure": {"cell": {"a": 10.792, "b": 7.719, "c": 9.659, "beta": 96.49}, "sites": [["Na", "2a", 0, 0, 0], ["Tl", "2c", 0, 0, 0.5], ["Fe", "4i", 0.3984, 0, 0.2282], ["Br", "4i", 0.2686, 0, 0.0178], ["Br", "4i", 0.3051, 0, 0.4357], ["Br", "8j", 0.0293, 0.2527, 0.2297]], "relaxed_in": "r²SCAN+U+rVV10 (U = 2.5 eV on Fe)", "starting_structure": "a calculated one from the Alexandria database"}, "values": {"gap_slope_with_pressure_meV_per_GPa": -136, "gap_slope_with_log_volume_eV": 1.6, "least_direct_gap_slope_with_log_volume_eV": 1.29, "log_moment_slope_with_log_volume": 0.03, "hydrostatic_bulk_modulus_GPa": 11.8}, "ground_state": {"method": "r²SCAN+U+rVV10", "program": "dft", "energy_above_hull_meV_per_atom": 42, "band_gap_eV": 2.11, "band_gap_with_spin_orbit_eV": 2.05, "magnetic_order": "antiferromagnetic"}, "notes_on_the_results": {"notes": ["With 2% less and more volume (steps of 0.02 in ln V), and the shape and atoms relaxed, in the same magnetic order, the pressure changes by +0.25 and −0.22 GPa, which is a bulk modulus of 11.8 GPa. Each 1% of volume changes a by 0.46%, b by 0.23% and c by 0.27%, and the angles too.", "The r²SCAN+U+rVV10 gap changes by −33 meV when squeezed and by +31 meV when stretched, so dE/d ln V is 1.60 eV and dE/dP is −135.8 meV per GPa.", "The least direct gap changes by −26 meV when squeezed and by +25 meV when stretched, so its dE/d ln V is 1.29 eV and its dE/dP is −108.8 meV per GPa.", "The integral of the spin density's size, which is 0.83 μB per atom, changes by −0.07% when squeezed and by +0.07% when stretched, so d ln m/d ln V is 0.03.", "The remaining notes are on the crystal's structure and ground state.", "In its magnetic order, a distortion shifts atoms by up to 0.02 Å, which is averaged out in the structure that is given."]}, "run_times": {"this_property": ["r²SCAN+U+rVV10 relaxation in a fixed cell, 9 runs (24 atoms, 54 k-points, spin-polarised): from 21 s (1 step) to 3.9 min (5 steps) on 16 vCPUs, summing to 13 min.", "r²SCAN+U+rVV10 single point with band energies, 3 runs (24 atoms, 54 k-points, bands at 52 k-points, spin-polarised): 40 to 84 s each on 16 vCPUs, summing to 2.9 min.", "Together these used 4.2 vCPU-hours."]}}